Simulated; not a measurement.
{"formula": "Gd3BiO7", "space_group": "Cmcm", "property": "lattice thermal conductivity", "of": {"temperature_K": 300}, "method": {"name": "the phonons' Boltzmann equation with three-phonon, four-phonon and isotope scattering but none by spins, and wave-like tunnelling between branches, on forces from r²SCAN", "program": "The DFT code, phono3py 4.13 and FourPhonon 1.3, with our own scripts for the force constants", "known_error": "In our test of r²SCAN near 300 K on 7 crystals with such strongly damped phonons, it was typically a factor of 1.4 from the measured value, and mostly too low. None of those was a metal or a magnet, or held hydrogen."}, "notes": ["The crystal is taken as perfectly ordered, and any mixing of its elements on one kind of site, as in a solid solution, would usually lower the conductivity, and greatly if their masses differ widely.", "The conductivity is a mean over directions, for the perfect lattice as it is at 0 K, whether or not that survives to this temperature.", "The force constants were fitted to the forces in 64 randomly displaced supercells, with Born charges found by perturbation theory with PBEsol, on the crystal as relaxed in that.", "The strongest bonds set the cubic forces' share, which says little of a loosely held atom.", "The carriers' medians are weighted by the heat that each mode carries, and that of the free path needn't be the product of the other two. These medians follow whichever modes still carry the heat, so more scattering can raise them.", "Branches are counted from the lowest at each wavevector.", "The phonons' mesh has 250 wavevectors, and a listed mode's share of the heat is that of all its equivalent wavevectors together. The modes nearest Γ also stand for the longer waves that the mesh misses, so their shares, and those of the lowest frequencies, depend on the mesh. The four-phonon rates are sampled at random, so the lifetime and share of a mode that is scattered mostly that way can be far off.", "Tunnelling between branches is in the conductivity, and is left out of the shares of the heat and of the medians.", "The grains' walls are taken to scatter every phonon. The values by axis within one grain have the bulk crystal's tunnelling.", "An element's sites are numbered in the order in which the structure lists them.", "The heat capacity and the diffusivity too are the vibrations' alone.", "Wavevectors q are in the reciprocal axes of the conventional cell.", "The vibrations are calculated without spin–orbit coupling, which can shift them with such heavy atoms.", "The remaining notes are on the crystal's structure and ground state.", "The gap in r²SCAN is typically 20 to 30% too narrow, by our tests.", "r²SCAN can choose the wrong magnetic order, or give one to a crystal that really has none."], "caution": "Some of these results are doubtful; see the notes after them.", "values": {"conductivity_W_per_m_K": 2.2, "conductivity_by_axis_W_per_m_K": {"a": 2.0, "b": 1.9, "c": 2.7}, "isotopically_pure_conductivity_W_per_m_K": 2.2, "conductivity_in_100_nm_grains_W_per_m_K": 1.7, "conductivity_by_axis_within_one_100_nm_grain_W_per_m_K": {"a": 1.6, "b": 1.6, "c": 2.1}, "frequency_below_which_heat_is_carried_in_100_nm_grains_cm-1": {"50%": 61, "90%": 363}, "percent_of_heat_by_the_lowest_three_branches_in_100_nm_grains": 51, "lattice_thermal_diffusivity_mm2_per_s": 0.93, "isochoric_heat_capacity_MJ_per_m3_K": 2.37, "heat_carriers": {"median_free_path_nm": 22, "median_speed_km_per_s": 2.7, "median_lifetime_ps": 5.8, "percent_of_heat_capacity_that_carries_half_the_heat": 0.49}, "frequency_below_which_heat_is_carried_cm-1": {"50%": 47, "90%": 288}, "percent_of_heat_by_frequency_cm-1": {"0 to 50": 53, "50 to 100": 21, "100 to 150": 10, "150 to 200": 4, "200 to 250": 1, "250 to 300": 2, "300 to 350": 2, "350 to 400": 2, "400 to 450": 1, "450 to 500": 1, "over 500": 4}, "percent_of_heat_by_branch": {"1": 25, "2": 31, "3": 7, "4": 4, "5": 2, "6": 1, "7 to 66": 30}, "modes_that_carry_the_most_heat": [{"branch": 1, "at": "q = (0, 1/5, 1/5)", "equivalent_wavevectors": 4, "frequency_cm-1": 31, "speed_km_per_s": 2.7, "lifetime_ps": 37, "percent_of_heat": 5.5}, {"branch": 1, "at": "q = (0, 0, 1/5)", "equivalent_wavevectors": 2, "frequency_cm-1": 26, "speed_km_per_s": 2.9, "lifetime_ps": 52, "percent_of_heat": 5.4}, {"branch": 2, "at": "q = (1/5, 0, 0)", "equivalent_wavevectors": 2, "frequency_cm-1": 27, "speed_km_per_s": 2.8, "lifetime_ps": 50, "percent_of_heat": 5.2}, {"branch": 2, "at": "q = (1/5, 1/5, 0)", "equivalent_wavevectors": 4, "frequency_cm-1": 32, "speed_km_per_s": 2.7, "lifetime_ps": 28, "percent_of_heat": 4.3}, {"branch": 2, "at": "q = (0, 1/5, 0)", "equivalent_wavevectors": 2, "frequency_cm-1": 19, "speed_km_per_s": 3.1, "lifetime_ps": 43, "percent_of_heat": 3.2}, {"branch": 1, "at": "q = (1/5, 1/5, 1/5)", "equivalent_wavevectors": 8, "frequency_cm-1": 40, "speed_km_per_s": 2.7, "lifetime_ps": 11, "percent_of_heat": 2.9}, {"branch": 2, "at": "q = (0, 0, 1/5)", "equivalent_wavevectors": 2, "frequency_cm-1": 27, "speed_km_per_s": 3.1, "lifetime_ps": 24, "percent_of_heat": 2.9}, {"branch": 2, "at": "q = (0, 1/5, 1/5)", "equivalent_wavevectors": 4, "frequency_cm-1": 31, "speed_km_per_s": 2.7, "lifetime_ps": 19, "percent_of_heat": 2.8}], "heat_capacity_weighted_anharmonic_linewidth_percent_of_frequency": 6.0, "cubic_forces_at_classical_thermal_displacements_percent_of_harmonic": 15, "four_phonon_percent_of_heat_carrying_phonons_scattering": 17, "tunnelling_percent_of_conductivity": 23}, "structure": {"cell": {"a": 7.6, "b": 10.774, "c": 7.704}, "sites": [["Gd", "4a", 0, 0, 0], ["Gd", "8g", 0.2342, 0.2648, 0.25], ["Bi", "4b", 0, 0.5, 0], ["O", "4c", 0, 0.1366, 0.25], ["O", "4c", 0, 0.4202, 0.25], ["O", "4c", 0, 0.8698, 0.25], ["O", "16h", 0.2052, 0.3744, 0.5298]], "relaxed_in": "r²SCAN", "starting_structure": "a guess, made by putting other elements into another crystal's structure, and relaxing or resizing it with learned potentials"}, "ground_state": {"method": "r²SCAN", "program": "dft", "energy_above_hull_meV_per_atom": 7, "magnetic_order": "antiferromagnetic", "kind_of_order_is_decided_in_this_method": false}, "notes_on_the_results": {"notes": ["The forces are those of the antiferromagnetic state that was calculated, at 0 K. Its spins then have less symmetry than the crystal, so the fit averages the force constants over their domains, and misses the harmonic forces by 0.2%. Heat that the spins carry is left out, and so is their scattering of phonons. That scattering would lower the lattice's part, above all where the spins are disordered. In our test at 300 K, MnF₂, MnO and MnTe, and NiO and Fe₂O₃ with a U, came out at 0.7 to 1.4 times their measured conductivities, but Cr₂O₃ at 3.4 times.", "The conductivity would be 32% higher without four-phonon scattering, and unchanged in the relaxation-time approximation.", "Our own correction for the longest sound waves, which phono3py's mesh samples poorly, gives 15% of the conductivity.", "Tunnelling isn't calculated again for the mean values without four-phonon scattering, with one isotope of each element and in grains, but is held at 0.51 W/(m K).", "By the fitted force constants, the lowest optical mode at Γ is 56 cm⁻¹, moving the atoms mostly along a, with 94% of its kinetic energy on Gd (78% on Gd1 and 16% on Gd2); and the lowest mode of the waves that double the cell, at q = (0, 0, 1/2), is 55 cm⁻¹, moving the atoms mostly along a, with 85% of its kinetic energy on Gd (66% on Gd1 and 19% on Gd2) and 11% on Bi.", "At 300 K its phonons are strongly damped. Heat then also shifts their frequencies, which is left out, and can change the value by a third or more.", "A separate calculation of its harmonic spectrum, by frozen waves, found no imaginary mode at its own wavevectors.", "The remaining notes are on the crystal's structure and ground state.", "The crystal lies 7 meV per atom above another structure of this formula, one built by analogy with a form of Gd₃TaO₇, in space group P-1.", "The magnetic order is undecided, since the lowest states are too close to rank with confidence."]}, "run_times": {"this_property": ["Drawing of randomly displaced supercells: 2 s on 4 vCPUs (Intel Xeon).", "r²SCAN single point, 68 runs (spin-polarised): from 25 s (66 atoms, 2×2×2 k-mesh) to 4.3 min (110 atoms, 18 k-points) on 16 vCPUs, summing to 85 min.", "PBEsol single point (22 atoms, 36 k-points, spin-polarised): 34 s on 4 vCPUs (AMD EPYC).", "PBEsol single point (22 atoms, 128 k-points, spin-polarised): 32 s on 16 vCPUs (AMD EPYC).", "PBEsol relaxation (22 atoms, 36 k-points, spin-polarised, 6 steps): 26 s on 16 vCPUs (AMD EPYC).", "PBEsol single point with band energies, 2 runs (22 atoms, 128 k-points, spin-polarised): 33 s (bands at 10 k-points) and 48 s (bands at 74 k-points) on 16 vCPUs (AMD EPYC).", "PBEsol DFPT permittivity and Born charges with their ground state (22 atoms, 72 k-points, 288-point k-mesh for the field's response in a reduced basis, spin-polarised): 8.5 min on 16 vCPUs (AMD EPYC).", "phono3py and FourPhonon, phonon Boltzmann transport with three-phonon scattering and randomly sampled four-phonon processes, after a fit of force constants to given forces (22 atoms, 250 three-phonon q-points): 4.7 min on 16 vCPUs (Intel Xeon).", "Together these used 27 vCPU-hours."]}}